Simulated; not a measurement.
{"formula": "Ca3BiN", "space_group": "Pm-3m", "property": "point defect", "of": {"defect": "Fe on Ca's site"}, "method": {"name": "HSE06 supercell at one k-point, with the atoms held where r²SCAN left them after a search in PBEsol, and corrected for its size", "program": "VASP 6.6.1, with our DFT code for the band gap and the permittivities, and pydefect 0.10.1 for the correction", "known_error": "Twelve levels of V to Ni in five semiconductors, none an oxide or halide, lay 0.2 eV too near the valence band on average and up to 0.75."}, "notes": ["Where Fe has a partly filled d or f shell, its levels are less sure, since its structures and spins come from semilocal functionals, and a hybrid too can misplace such a shell.", "An electron that might trap itself beside it wasn't sought. Only the nearest neighbours are listed, so longer bonds may be left out.", "The remaining notes are on the crystal's structure and ground state.", "The ground state's two gaps alone don't show whether spin–orbit coupling has inverted the bands.", "Without spin–orbit coupling, the gap in r²SCAN of a compound of Pb, Bi or Po can be far wider than the real one, as it is in PbTe and Bi₂Te₃.", "With spin–orbit coupling a gap in r²SCAN is usually too narrow, unless the bands are inverted, so it needn't be nearer the real one than the gap without."], "values": {"host_band_gap_eV": 1.05, "stable_charges": [0], "transition_levels": []}, "structure": {"cell": {"a": 4.885}, "sites": [["Ca", "3c", 0, 0.5, 0.5], ["Bi", "1a", 0, 0, 0], ["N", "1b", 0.5, 0.5, 0.5]], "relaxed_in": "r²SCAN", "starting_structure": "a measured one from the Crystallography Open Database"}, "ground_state": {"method": "r²SCAN", "program": "our DFT code", "energy_above_hull_meV_per_atom": 0, "magnetic_order": "none"}, "notes_on_the_results": {"notes": ["Charges from +2 to −2 were calculated, in a supercell of 50 atoms whose images lie 10.9 Å apart. There, at one mean-value k-point, away from Γ, VASP relaxed 26 defect structures with PBEsol, and then, with r²SCAN, the best at each charge that the defect held. A relaxation stops, often at its first step in the second functional, once it is predicted to gain under 4 meV more in the first or 8 meV in the second, and that gain is counted. One that runs out of steps may have up to 50 meV left. The size correction (after Kumagai and Oba) uses a static permittivity of 24.", "VASP then ran HSE06 on four of the defect's structures and on the perfect cell, with the atoms held. Those are the states that were stable in r²SCAN or might become so, with any other spin that lay lowest in PBEsol but that neither of the two could hold, and the hybrid hasn't tested any other charge. The valence-band top is the perfect cell's highest level, moved by r²SCAN's step from its k-point to the true top, and the gap of 1.1 eV is HSE06's by our DFT code. These values leave out spin–orbit coupling, which narrows the ground state's gap by 0.34 eV.", "The defect is neutral at every Fermi level, with no level found in the gap. No positive state was found to be stable in the gap (though the crossing (+1/0) lies only 0.38 eV inside the valence band). No negative state was found to be stable in the gap (though the crossing (0/−1) lies only 0.36 eV inside the conduction band).", "Counting from the valence-band top, the study from r²SCAN's energies, in the same gap, has no level in the gap.", "At a charge of 0, with four unpaired electrons and 93% of the atoms' spin on one Fe, it has 2 N at 1.97 Å and 4 Bi at 3.55 Å, where Ca had 2 N at 2.44 Å and 4 Bi at 3.45 Å.", "In HSE06 some of the charge is in a band at a charge of −2, so that state is left out."]}, "run_times": {"this_property": ["Our DFT code, HSE06 single point (5 atoms, 128 k-points): 8 s on 16 vCPUs (AMD EPYC).", "Our DFT code, r²SCAN single point with band energies (5 atoms, 256 k-points, bands at 4 k-points): 8 s on 4 vCPUs (Intel Xeon).", "Our DFT code, r²SCAN DFPT Γ-point phonons, permittivity and Born charges with their ground state (5 atoms, 500 k-points, 2,916-point k-mesh for the density and further k-points of its own for the field's response): 59 s on 4 vCPUs (AMD EPYC 9R45).", "pydefect, finite-size charge corrections, 29 runs: 1 to 3 s each on 4 vCPUs, summing to 60 s.", "Its runs, timed or not, include those on the perfect crystal, and the semilocal search for the defect's structures."]}}